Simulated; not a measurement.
{"formula": "Bi12TiO20", "space_group": "I23", "property": "the paramagnet's gap, local moments and mass enhancement, from its d electrons' repulsion", "method": {"name": "DFT+DMFT, starting from the crystal as relaxed in r²SCAN", "program": "w2dynamics 1.1.5; Quantum ESPRESSO 7.5; TRIQS 4.0.2", "settings": {"double_counting": "following", "bands": "pbesol", "kelvin": 600, "anion_u": true}, "run_in": "PBEsol+DMFT at 600 K", "by_quantity": ["band gap: PBEsol+DMFT at 600 K, paramagnetic"], "in_general": "Dynamical mean-field theory solves open d shells' density–density repulsion by quantum Monte Carlo, without magnetic order, spin–orbit coupling or correlations between atoms. It starts from DFT, with a fixed U lowering anions' p levels. U is from linear response (±0.5 eV), and J 70% of the atom's. Gaps are mostly within 1 eV of measurement (Fe₂O₃'s is nearly doubled), γ within about threefold. Some Mott insulators stay metallic. This calculation starts from PBEsol's bands. In our tests its gaps on r²SCAN's and PBEsol's bands differed by up to about 0.8 eV, either way. On r²SCAN's its γ was lower in 9 of 10 metals, typically by 15%, and so further below measurement in 8. On r²SCAN's bands over a third of the high-spin oxides of Mn, Fe and Co didn't settle, and so got no values. On PBEsol's, the fluoride MnF₂'s gap is 2 to 4 eV too narrow. Quantum ESPRESSO gives the bands and U. TRIQS gives the orbitals and lattice sums, and w2dynamics the Monte Carlo, which TRIQS repeats. Our own scripts run the loop, fit the self-energy, and derive gaps, masses and γ.", "caveats": ["A broad band may give none, though it holds many states. The gap is found from a self-energy that is continued from imaginary frequencies, so gaps that differ by under about 0.4 eV may differ only by noise.", "Hund's coupling, the double counting and the use of a U on anions were chosen here to suit measured gaps, masses and heat capacities, perhaps including this crystal's."]}, "notes": ["DFT+DMFT of the paramagnet at 600 K, by w2dynamics and TRIQS on Quantum ESPRESSO's PBEsol bands without spin. The p levels are lowered by a fixed U, from linear response in other compounds: 8 eV on O. The d shells have U from linear response and J at 70% of the free atom's: 4.4 and 0.57 eV for Ti."], "structure": {"cell": {"a": 10.217}, "sites": [["Bi", "24f", 0.0159, 0.1769, 0.3189], ["Ti", "2a", 0, 0, 0], ["O", "8c", 0.1932, 0.1932, 0.1932], ["O", "8c", 0.3967, 0.3967, 0.3967], ["O", "24f", 0.0125, 0.3667, 0.7478]], "relaxed_in": "r²SCAN", "starting_structure": "a calculated one from the Materials Project"}, "values": {"paramagnet's_state_by_DMFT_(insulator_semimetal_bad_metal_damped_metal_or_Fermi_liquid)": "insulator", "paramagnet's_gap_by_DMFT_in_eV": 3.6, "magnetic_ions'_share_of_the_states_at_the_poorer_edge_of_the_gap_by_DMFT_taken_as_0_if_there_is_no_gap_or_a_wide_band_sets_it_in_%": 0, "mass_enhancement_by_DMFT": null, "electronic_heat_capacity_coefficient_γ_by_DMFT_per_formula_unit_in_mJ/(mol_K²)": null, "paramagnet's_largest_lasting_local_moment_along_one_axis_by_DMFT_in_μB": 0.0, "largest_instantaneous_local_moment_along_one_axis_by_DMFT_in_μB": 1.23}, "notes_on_the_results": {"notes": ["The paramagnet is an insulator, with a gap of 3.6 eV, where the bands have a gap of 3.5 eV. In their nearest 0.5 eV, the main bodies of states are 0% Ti d on the filled side and 8% Ti d on the empty one.", "Ti's d shell holds 1.69 electrons with its share of the bonds (1.94 in the bands), and that number fluctuates by ±0.96. Electrons in each orbital, lowest level first: e 0.30 × 2; t₂ 0.36 × 3.", "Ti's moment is 1.23 μB at any instant, as a root mean square along one axis, and 0.02 μB of that lasts rather than being screened. Its d states peak at about −4.3, +2.8 and +4.1 eV from the middle of the gap. Peaks that lie over 1 eV away are rough, and may merge. A broad band may give none, though it holds many states. The gap is found from a self-energy that is continued from imaginary frequencies, so gaps that differ by under about 0.4 eV may differ only by noise."]}, "run_times": {"this_calculation": ["Quantum ESPRESSO, DFPT@PBEsol linear-response Hubbard U with its ground state (33 atoms, 1 perturbed atom, coarse k- and q-meshes): 4.7 min on 16 vCPUs (AMD EPYC)."]}}